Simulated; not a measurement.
{"formula": "PdIr5S8", "space_group": "F-43m", "property": "Bader charges", "method": {"name": "r²SCAN, with Bader's analysis of the density", "program": "our DFT code", "known_error": "In our tests on over 100 crystals, our DFT code's and VASP's mean charges of an element differed by 0.01 e in the median, and by about 0.3 e at most, in perchlorates, where our DFT code's match a calculation with all the electrons."}, "notes": ["Sites are numbered by element in the order of the structure's list, and are given only where an element's atoms differ by 0.05 e or more.", "A Bader charge is not an oxidation state: in a salt it's usually smaller, and in an alloy it also counts how the atoms share the space.", "Our own script averages the atoms' charges, and gives any maximum of the density on a bond between two like atoms of a non-metal or metalloid to those atoms.", "Electrons between the atoms, as in an electride, count as an atom's unless the density has a maximum there.", "The values leave out spin–orbit coupling."], "structure": {"cell": {"a": 9.881}, "sites": [["Pd", "4a", 0, 0, 0], ["Ir", "4c", 0.25, 0.25, 0.25], ["Ir", "16e", 0.6263, 0.6263, 0.6263], ["S", "16e", 0.3838, 0.3838, 0.3838], ["S", "16e", 0.8634, 0.8634, 0.8634]], "relaxed_in": "r²SCAN", "starting_structure": "a calculated one from the Alexandria database"}, "values": {"mean_charges_e": {"Pd": 0.25, "Ir": 0.54, "S": -0.37}, "charges_of_unlike_sites_e": {"Ir1": 0.36, "Ir2": 0.58}, "mean_basin_volumes_Å3": {"Pd": 19.8, "Ir": 16.6, "S": 17.3}}, "ground_state": {"method": "r²SCAN", "program": "our DFT code", "energy_above_hull_meV_per_atom": 92, "magnetic_order": "none"}, "run_times": {"this_property": ["Our DFT code, r²SCAN single point with Bader charges (14 atoms, 7×7×7 k-mesh): 71 s on 4 vCPUs (Intel Xeon)."]}}